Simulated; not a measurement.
{"fragment": "CH2NCH", "formula": "C2H3N", "face": "tetragonal MoSi₂(110)", "about": "Part of a network of reactions for the thermal atomic layer deposition of MoSi2 on itself. The slab was cut from the crystal at rev-vdW-DF2's lattice (a = 3.215, c = 7.867 Å), and is 6.8 Å thick, with its lowest 50% of atoms held and Mo and Si outermost. In rev-vdW-DF2 its surface energy is 8% above that of the lowest face that was tried, (112), at chemical potentials midway between those of the film's equilibria with its two neighbouring solids. In rev-vdW-DF2's tests of this slab with Cl, CO and an adatom, a finer k-mesh than the energies' moved an energy of adsorption by up to 0.005 eV (0.2%), a wider cell (where the site was the same) by 0.007 eV (0.3%), and more held layers by 0.04 eV (2.1%), where the percentages are of those energies' mean size. The film is taken to be this form of the crystal, though it may grow in another, or be amorphous.", "method": "Plane-wave PAW DFT. rev-vdW-DF2 made the structures and vibrations, from starts that learned potentials proposed, and r²SCAN+rVV10, optB88-vdW and RPBE are single points on those structures. optB88-vdW is close kin to rev-vdW-DF2, so their agreement shows little, and RPBE has no dispersion, so it binds large fragments too weakly. A star marks what is adsorbed. Each fragment is alone in its cell on a clean face, where a film that grows is crowded and rough. Energies are electronic, with no zero-point energy unless they say so. The slab is Mo28Si56, with its lowest 42 atoms held, in a cell of 1.25 nm² by 22.5 Å, with a dipole correction. Its k-mesh is 2×2 shifted for structures and 3×3 for energies, which are extrapolated from a Gaussian smearing of 0.2 eV. Each energy had a search for lower electronic states. rev-vdW-DF2's also tested for a magnet, and the other methods have spin only where it found one. Free molecules and solids were relaxed in rev-vdW-DF2 too, in cells and meshes of their own, and each method has one cutoff for them and the slab. Atoms count as bonded within 1.22 times the sum of their covalent radii plus 0.1 Å, and hollows of different stacking aren't told apart. Wavenumbers are with the slab held still, so by the reduced mass the stretch of a bond to one of its atoms is too low, by up to about half where that atom is much the lighter.", "search": "The learned potential PET-MAD relaxed 112 starts, which were made by docking it at random sites. It then tried 64 changes to the lowest. Another learned potential relaxed 144 more starts. DFT relaxed 3 of the proposed structures.", "known_errors": ["Against 9 binding energies of H, O and small molecules on Ru, Rh and Ir, derived from measurements, the mean absolute error was 0.33 eV (29% of the mean size) in rev-vdW-DF2, 0.49 (43%) in r²SCAN+rVV10, 0.33 (29%) in optB88-vdW and 0.29 (25%) in RPBE. In rev-vdW-DF2, all of them were too strong. RPBE's error is mostly that of NH₃ and two alkanes, which it binds too weakly or not at all. In rev-vdW-DF2, 7 differences between them of over 0.2 eV (0.61 on average) were 25% off, and 100% had the right sign. So rev-vdW-DF2 missed our pass mark (0.2 eV and 25%, with differences under 50% off and 85% right in sign). Trends between faces are barely tested. No measured case had a halogen, a precursor or a large ligand, or was on Mo or a compound.", "A random 75 early fragments were searched again, about three times as hard and from another seed. In rev-vdW-DF2 that found a state over 0.1 eV lower (3% of a mean formation energy) in 6 of them, by at most 0.8 eV. The larger ones among them had had about 50 to 65 starts on PET-MAD, where later ones have 112."], "formation_energy_eV": {"reaction": "2 CH4(g) + NH3(g) → CH2NCH* + 4 H2(g)", "rev-vdW-DF2": 2.05, "r²SCAN+rVV10": 2.41, "optB88-vdW": 2.06, "RPBE": 3.3, "range": "1.25 eV, 51% of their mean size (0.36 eV without RPBE)", "signs": "agree"}, "in_rev-vdW-DF2": {"bonded": "C to 1 Mo and 1 Si; N to 1 Mo and 1 Si; C to 1 Mo", "bonds_to_the_slab_Å": {"C1–Si(s)": [1.86], "C1–Mo(s)": [2.28], "N3–Si(s)": [1.79], "N3–Mo(s)": [2.33], "C4–Mo(s)": [2.25]}, "own_bonds_Å": {"C1–H2": 1.1, "C1–N3": 1.48, "N3–C4": 1.41, "C4–H5": 1.09, "C4–H6": 1.1}, "bader_charge_e": -1.84, "bader_charges_e": {"C1": -0.69, "H2": 0.04, "N3": -1.41, "C4": 0.15, "H5": 0.04, "H6": 0.04}, "work_function_eV": {"clean": 4.45, "with_it": 4.31}, "d_band_centre_of_the_bonded_atoms_when_clean_eV": -0.11, "largest_move_of_a_slab_atom_Å": 0.24, "wavenumbers_cm-1": "189 250 343 398 425 546 597 610 655 855 892 1095 1161 1185 1406 2978 2982 3067", "poses_and_their_eV_above_it_on_the_structures_mesh": [["C to 1 Mo and 1 Si; N to 1 Mo and 1 Si; C to 1 Mo", 0.0], ["C to 1 Mo and 1 Si; N to 1 Mo and 1 Si; C to 1 Mo", 0.05], ["C to 1 Mo and 1 Si; N to 1 Mo and 1 Si; C to 1 Si", 0.1]], "structure_Å": "C1 0.00 0.00 1.41; H2 0.44 0.19 2.40; N3 -1.20 -0.85 1.45; C4 -1.27 -2.08 2.13; H5 -2.25 -2.32 2.56; H6 -0.42 -2.25 2.81; Si(s) 0.93 -0.77 -0.01; Mo(s) -0.12 1.75 -0.04; Si(s) -2.01 -0.11 0.03; Mo(s) -1.01 -2.65 -0.03"}, "run_times": ["a search for a fragment's poses with the learned potential PET-MAD (90 atoms): 507 s on 16 vCPUs (AMD EPYC).", "relaxations with a learned potential, and not DFT (90 atoms): 13 s on one shared H100.", "rev-vdW-DF2 relaxation of a slab, 4 runs (84 to 90 atoms): 23 to 217 s each on 16 vCPUs (AMD EPYC, Intel Xeon).", "rev-vdW-DF2 single point on a slab, with a search for lower electronic states, 3 runs (84 to 90 atoms): 35 to 324 s each on 16 vCPUs (AMD EPYC, Intel Xeon).", "r²SCAN+rVV10 single point on a slab, with a search for lower electronic states, 2 runs (84 to 90 atoms): 222 to 251 s each on 16 vCPUs (Intel Xeon).", "optB88-vdW single point on a slab, with a search for lower electronic states, 2 runs (84 to 90 atoms): 63 to 68 s each on 16 vCPUs (Intel Xeon).", "RPBE single point on a slab, with a search for lower electronic states, 2 runs (84 to 90 atoms): 45 to 101 s each on 16 vCPUs (AMD EPYC, Intel Xeon).", "rev-vdW-DF2 force constants of an adsorbate by finite differences in the DFT code (90 atoms): 395 s on 16 vCPUs (AMD EPYC)."]}